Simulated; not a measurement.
{"formula": "C10H16N2O4", "space_group": "P2_1", "property": "effective masses", "method": {"name": "r²SCAN+rVV10 without spin–orbit coupling or phonons, as the bare bands' conductivity masses, averaged over each edge's carriers at 300 K", "program": "The DFT code and BoltzTraP2 26.3.1"}, "notes": ["A carrier's mass is the harmonic mean over directions.", "The distance to the next band is the least at one k-point, among the states within 0.1 eV of the edge.", "A density-of-states mass gives the effective density of states at 300 K, and can lie under the conductivity mass where a band isn't parabolic.", "Values are capped at 50 mₑ. A heavier mass is only rough, and the interpolation's noise can make it far too light.", "Coordinates of k are in the reciprocal axes of the conventional cell.", "The remaining notes are on the crystal's structure and ground state.", "In a crystal of molecules, the gap in r²SCAN+rVV10 was typically 35 to 45% narrower than by G₀W₀ in our tests."], "structure": {"cell": {"a": 5.451, "b": 6.715, "c": 15.384, "beta": 96.41}, "sites": [["C", "2a", 0.0246, 0, 0.4413], ["C", "2a", 0.0412, 0.3001, 0.1604], ["C", "2a", 0.0578, 0.3841, 0.0788], ["C", "2a", 0.0671, 0.4153, 0.7189], ["C", "2a", 0.1386, 0.8685, 0.9868], ["C", "2a", 0.1723, 0.7003, 0.8223], ["C", "2a", 0.1945, 0.256, 0.7774], ["C", "2a", 0.1885, 0.62, 0.7313], ["C", "2a", 0.3504, 0.7661, 0.9704], ["C", "2a", 0.3669, 0.682, 0.8885], ["H", "2a", 0.03, 0.721, 0.3828], ["H", "2a", 0.0596, 0.9266, 0.5043], ["H", "2a", 0.1143, 0.6153, 0.5552], ["H", "2a", 0.0857, 0.7242, 0.6862], ["H", "2a", 0.12, 0.1092, 0.7598], ["H", "2a", 0.1284, 0.9288, 0.2717], ["H", "2a", 0.1663, 0.2842, 0.8454], ["H", "2a", 0.1255, 0.9371, 0.0499], ["H", "2a", 0.193, 0.3158, 0.2119], ["H", "2a", 0.1959, 0.0629, 0.4234], ["H", "2a", 0.2228, 0.4641, 0.0666], ["H", "2a", 0.2511, 0.3152, 0.6145], ["H", "2a", 0.3928, 0.255, 0.7721], ["H", "2a", 0.4668, 0.7262, 0.6802], ["H", "2a", 0.5047, 0.7519, 0.0211], ["H", "2a", 0.4663, 0.1061, 0.125], ["O", "2a", 0.2168, 0.4898, 0.3726], ["O", "2a", 0.3858, 0.9574, 0.6259], ["O", "2a", 0.434, 0.6015, 0.7097], ["O", "2a", 0.4614, 0.7277, 0.4235], ["N", "2a", 0.0718, 0.3515, 0.6253], ["N", "2a", 0.431, 0.5573, 0.3903]], "relaxed_in": "r²SCAN+rVV10", "starting_structure": "a measured one from the Crystallography Open Database"}, "values": {"electron_mass_mₑ": 7.9, "electron_masses_by_direction_mₑ": {"along a": 4.8, "along b": 5.9, "normal to the ab plane": "over 50"}, "electron_density_of_states_mass_mₑ": 5.3, "effective_density_of_conduction_states_at_300_K_per_cm3": 3.1e+20, "conduction_bottom_at": "Γ", "distance_to_the_next_conduction_band_eV": 0.03, "hole_mass_mₑ": 5.8, "hole_masses_by_direction_mₑ": {"along b": 2.7, "along a": 6.7, "normal to the ab plane": "over 50"}, "hole_density_of_states_mass_mₑ": 4.5, "effective_density_of_valence_states_at_300_K_per_cm3": 2.4e+20, "valence_top_at": "zone-boundary point k = (0.5, 0, −0.5)", "distance_to_the_next_valence_band_eV": 0.04}, "ground_state": {"method": "r²SCAN+rVV10", "program": "dft", "energy_above_hull_meV_per_atom": 271, "magnetic_order": "none"}, "notes_on_the_results": {"notes": ["Electrons, whose edge lies at Γ: 4.80 mₑ along a, 5.89 along b and 1200 normal to the ab plane, with a harmonic mean of 7.92. Their density-of-states mass, with all bands and valleys, is 5.30 mₑ. At the edge's own wavevector, the next band lies 0.15 eV higher. Among the states within 0.1 eV of the edge, that vertical distance falls to about 0.03 eV.", "Holes, whose edge lies at the zone-boundary point k = (0.5, 0, −0.5): 2.71 mₑ along b, 6.70 along a and 1700 normal to the ab plane, with a harmonic mean of 5.79. Their density-of-states mass, with all bands and valleys, is 4.51 mₑ. At the edge's own wavevector, the next band lies 0.13 eV lower. Among the states within 0.1 eV of the edge, that vertical distance falls to about 0.04 eV.", "The remaining notes are on the crystal's structure and ground state.", "Its volume ends 5% smaller than in the measured structure from which it began. The calculation leaves out thermal and zero-point expansion."], "on_the_method": {"known_error": "We have no test on crystals of molecules or on bands as narrow as its electrons' and holes', whose masses depend strongly on the functional, and whose real carriers often hop as small polarons."}}, "run_times": {"this_property": ["r²SCAN+rVV10 single point with band energies, 5 runs (64 atoms, 24 k-points): from 14 s (bands at 1 k-point) to 3.1 min (bands at 320 k-points) on 16 vCPUs (Intel Xeon), summing to 7.6 min.", "BoltzTraP2, band interpolation and Boltzmann transport (64 atoms, 8 bands, 198 irreducible k-points): 4 s on 4 vCPUs (AMD EPYC).", "Together these used 2.0 vCPU-hours."]}}